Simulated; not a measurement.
{"material": "Sb(0001) on Sc-ended ScB₂(11−21) (aluminium diboride structure)", "family": "metal films on borides", "design": {"metal": "Sb(0001)", "substrate": "ScB2(11-21):Sc"}, "interface": "Sb(0001) on Sc-ended ScB₂(11−21) (aluminium diboride structure)", "metal_structure": "α-arsenic", "model": "A clean film on a clean face, at 0 K. It is strained to a common cell with at least six of its atoms to a layer, and never to a smaller one or a multiple of that, even where the two lattices match, so it usually meets the face at many different sites. The work of adhesion is the work to part them, or twice the metal's surface energy if that is less. The contact angle follows from it by the Young–Dupré equation.", "method": "r²SCAN+rVV10 with PAW at 450 eV, in the DFT code. The learned potential PET-MAD searched for the face's reconstruction and the film's placing, and DFT relaxed the lowest that it found, with the ceramic's lower half held and the film's outer layers rigid. There is no dipole correction. The metal's surface energy is for the film's own strain, by r²SCAN+rVV10, with its own PAW datasets and a smooth cutoff centred on 300 eV. The crystal was strained in the plane as the film is, and its planes' spacing was relaxed. A slab of eight such planes, with one cell in the plane and so no room to reconstruct, was relaxed along its normal, and counted from that crystal. Left free, its planes had moved sideways by under 0.5 Å. With no strain that method gives 0.29 J/m², against 0.30 at 450 eV in the DFT code. Each material's crystal, the ceramic's surface energy and an insulator's band edges were calculated once beforehand, and aren't among this design's timed runs. The crystals and edges are from the DFT code, and a surface energy whose method isn't given above is from the DFT code.", "check_against_measurements": {"summary": "The work of adhesion was compared with published wetting, mostly read at second hand (Samsonov 1973, Passerone 2006 and 2007, and others). Nearly all is of liquid drops, whose works were divided by 0.78, the median ratio of the liquids' measured tensions to the calculated surface energies. On 18 pairs, changes were 1.21 J/m² off, against 1.36 for predicting none. All 18 were calculated to wet fully, though 13 were measured at over 90°, perhaps on oxidised faces. Each value is then twice the metal's surface energy, whatever the substrate. With one disputed pair, Cu on TiB₂, the method is no better than predicting no change. The height is unchecked. Those pairs are all on TiB₂, ZrB₂ and HfB₂, so the other borides are unchecked, as are films of Sb, Bi and compounds.", "properties": {"work of adhesion": {"bar": "missed, with an error in a change of 1.21 J/m² where at most 0.45 was allowed, and 55% of signs right where 80% were needed", "least_change_taken_as_resolved": "1.3 J/m²"}}}, "warnings": ["This face's ending names its highest atoms, or an ionic crystal's highest cation, which needn't make up its whole outer plane."], "caution": "Some of these results are doubtful; see the notes after them.", "work_of_adhesion_J_per_m2": 0.7, "work_to_part_J_per_m2": 1.51, "work_to_part_before_sides_relax_J_per_m2": 2.7, "work_to_part_by_PET_MAD_J_per_m2": 1.28, "given_back_as_sides_relax_J_per_m2": {"film": 1.08, "ceramic": 0.11}, "contact_angle_degrees": 0, "metal_surface_energy_J_per_m2": 0.35, "ceramic_surface_energy_mean_of_both_faces_J_per_m2": 3.21, "first_layer_above_highest_ceramic_atom_angstrom": 1.22, "first_layer_to_nearest_ceramic_atom": {"Sb–B": {"least_angstrom": 2.33, "mean_angstrom": 2.56, "film_atoms": 6, "film_atoms_near_the_least": 5, "near_means_within_angstrom": 0.35}, "Sb–Sc": {"least_angstrom": 2.85, "mean_angstrom": 2.98, "film_atoms": 6, "film_atoms_near_the_least": 6, "near_means_within_angstrom": 0.35}}, "in_the_top_angstrom_of_a_cell_of_the_bare_face": "1 Sc and 2 B", "area_angstrom2": 104.7, "film_principal_strains": [0.0484, 0.0265], "angle_as_laid_between_film_shortest_in_plane_bond_and_face_shortest_repeat_degrees": 19.5, "k_mesh": [3, 2, 1], "crystals": ["ScB₂ is indexed in P6/mmm, with a = 3.139 Å, c = 3.518 Å, as DFT relaxed it. It started from the Crystallography Open Database's entry 1510831, which PET-MAD relaxed first.", "Sb is indexed in R-3m, with a = 4.328 Å, c = 11.344 Å, as DFT relaxed it. It started from the Crystallography Open Database's entry 9009655, which PET-MAD relaxed first."], "structure_relaxed_by_PET_MAD": {"cell_angstrom": [[-7.85, 4.443, 0.0], [-7.874, -8.885, 0.0], [0.0, 0.0, 29.385]], "elements": ["B", "B", "B", "B", "B", "B", "B", "B", "B", "B", "Sc", "Sc", "Sc", "Sc", "Sc", "B", "B", "B", "B", "B", "B", "B", "B", "B", "B", "Sc", "Sc", "Sc", "Sc", "Sc", "B", "B", "B", "B", "B", "B", "B", "B", "B", "B", "Sc", "Sc", "Sc", "Sc", "Sc", "B", "B", "B", "B", "B", "B", "B", "B", "B", "B", "Sc", "Sc", "Sc", "Sc", "Sc", "B", "B", "B", "B", "B", "B", "B", "B", "B", "B", "Sc", "Sc", "Sc", "Sc", "Sc", "B", "B", "B", "B", "B", "B", "B", "B", "B", "B", "Sc", "Sc", "Sc", "Sc", "Sc", "Sb", "Sb", "Sb", "Sb", "Sb", "Sb", "Sb", "Sb", "Sb", "Sb", "Sb", "Sb", "Sb", "Sb", "Sb", "Sb", "Sb", "Sb", "Sb", "Sb", "Sb", "Sb", "Sb", "Sb", "Sb", "Sb", "Sb", "Sb", "Sb", "Sb", "Sb", "Sb", "Sb", "Sb", "Sb", "Sb"], "positions_angstrom": [[-7.409, -4.288, 5.5], [-5.83, 0.154, 5.5], [-10.544, 0.154, 5.5], [-1.114, 0.154, 5.5], [-12.124, -4.288, 5.5], [-9.659, -1.1, 5.5], [-8.08, 3.343, 5.5], [-4.944, -1.1, 5.5], [-11.238, -5.542, 5.5], [-6.524, -5.542, 5.5], [-9.875, -3.641, 5.827], [-8.296, 0.801, 5.827], [-5.16, -3.641, 5.827], [-3.581, 0.801, 5.827], [-14.59, -3.641, 5.827], [-8.655, -1.686, 6.68], [-7.076, 2.756, 6.68], [-3.94, -1.686, 6.68], [-10.234, -6.129, 6.68], [-5.52, -6.129, 6.68], [-7.624, -3.146, 6.68], [-6.045, 1.297, 6.68], [-2.909, -3.146, 6.68], [-9.204, -7.588, 6.68], [-12.339, -3.146, 6.68], [-6.332, -1.14, 7.423], [-12.626, -5.583, 7.423], [-1.617, -1.14, 7.423], [-7.911, -5.583, 7.423], [-11.047, -1.14, 7.423], [-6.547, -3.525, 8.109], [-4.968, 0.918, 8.109], [-9.683, 0.918, 8.109], [-8.127, -7.968, 8.109], [-11.262, -3.525, 8.109], [-8.65, -0.544, 8.108], [-7.071, 3.898, 8.108], [-3.935, -0.544, 8.108], [-10.23, -4.987, 8.108], [-5.515, -4.987, 8.108], [-8.919, -2.967, 8.812], [-7.34, 1.475, 8.812], [-4.204, -2.967, 8.812], [-2.625, 1.475, 8.812], [-13.634, -2.967, 8.812], [-7.616, -0.934, 9.546], [-13.91, -5.388, 9.552], [-2.897, -0.95, 9.558], [-9.187, -5.386, 9.539], [-12.33, -0.935, 9.531], [-6.57, -2.41, 9.55], [-4.994, 2.025, 9.555], [-9.707, 2.033, 9.571], [-8.152, -6.86, 9.544], [-11.284, -2.416, 9.529], [-5.248, -0.376, 10.252], [-11.539, -4.823, 10.234], [-0.524, -0.376, 10.253], [-6.824, -4.813, 10.237], [-9.969, -0.37, 10.239], [-10.246, -2.808, 10.968], [-8.672, 1.652, 11.036], [-5.529, -2.798, 11.011], [-3.952, 1.634, 10.999], [-7.114, -7.241, 10.993], [-9.203, -4.278, 10.975], [-7.644, 0.186, 11.021], [-4.497, -4.266, 10.996], [-2.916, 0.169, 11.023], [-13.925, -4.271, 11.001], [-7.887, -2.226, 11.69], [-6.32, 2.215, 11.749], [-3.181, -2.252, 11.79], [-9.465, -6.69, 11.725], [-12.601, -2.245, 11.65], [-6.522, -0.207, 12.265], [-12.803, -4.657, 12.254], [-1.822, -0.23, 12.278], [-8.082, -4.655, 12.266], [-11.273, -0.28, 12.252], [-5.56, -1.615, 12.308], [-11.833, -6.07, 12.268], [-8.709, 2.843, 12.365], [-7.099, -6.046, 12.267], [-10.272, -1.657, 12.262], [-10.411, -4.068, 13.158], [-9.029, 0.24, 13.269], [-5.776, -4.052, 13.234], [-4.195, 0.356, 13.228], [-15.132, -3.942, 13.253], [-15.798, -6.364, 14.578], [-19.045, -7.057, 14.999], [-23.935, -10.196, 14.333], [-20.625, -1.281, 14.378], [-22.517, -5.781, 14.377], [-19.54, -10.551, 14.295], [-18.262, -4.414, 15.79], [-21.56, -7.984, 16.206], [-26.472, -8.62, 16.173], [-21.084, -3.716, 16.187], [-17.676, -9.435, 16.158], [-21.348, -12.07, 16.476], [-12.593, -5.527, 18.594], [-16.526, -7.748, 18.594], [-20.459, -9.969, 18.594], [-16.518, -3.305, 18.594], [-20.451, -5.527, 18.594], [-24.384, -7.748, 18.594], [-15.212, -5.527, 20.104], [-19.145, -7.748, 20.104], [-23.078, -9.969, 20.104], [-19.137, -3.305, 20.104], [-23.07, -5.527, 20.104], [-19.153, -12.19, 20.104], [-17.832, -5.527, 22.375], [-21.765, -7.748, 22.375], [-25.698, -9.969, 22.375], [-21.757, -3.305, 22.375], [-17.839, -9.969, 22.375], [-21.772, -12.19, 22.375], [-12.593, -5.527, 23.885], [-16.526, -7.748, 23.885], [-20.459, -9.969, 23.885], [-16.518, -3.305, 23.885], [-20.451, -5.527, 23.885], [-24.384, -7.748, 23.885]]}, "structure_relaxed_by_DFT": {"cell_angstrom": [[-7.85, 4.443, 0.0], [-7.874, -8.885, 0.0], [0.0, 0.0, 29.385]], "elements": ["B", "B", "B", "B", "B", "B", "B", "B", "B", "B", "Sc", "Sc", "Sc", "Sc", "Sc", "B", "B", "B", "B", "B", "B", "B", "B", "B", "B", "Sc", "Sc", "Sc", "Sc", "Sc", "B", "B", "B", "B", "B", "B", "B", "B", "B", "B", "Sc", "Sc", "Sc", "Sc", "Sc", "B", "B", "B", "B", "B", "B", "B", "B", "B", "B", "Sc", "Sc", "Sc", "Sc", "Sc", "B", "B", "B", "B", "B", "B", "B", "B", "B", "B", "Sc", "Sc", "Sc", "Sc", "Sc", "B", "B", "B", "B", "B", "B", "B", "B", "B", "B", "Sc", "Sc", "Sc", "Sc", "Sc", "Sb", "Sb", "Sb", "Sb", "Sb", "Sb", "Sb", "Sb", "Sb", "Sb", "Sb", "Sb", "Sb", "Sb", "Sb", "Sb", "Sb", "Sb", "Sb", "Sb", "Sb", "Sb", "Sb", "Sb", "Sb", "Sb", "Sb", "Sb", "Sb", "Sb", "Sb", "Sb", "Sb", "Sb", "Sb", "Sb"], "positions_angstrom": [[-7.409, -4.288, 5.5], [-5.83, 0.154, 5.5], [-10.544, 0.154, 5.5], [-1.114, 0.154, 5.5], [-12.124, -4.288, 5.5], [-9.659, -1.1, 5.5], [-8.08, 3.343, 5.5], [-4.944, -1.1, 5.5], [-11.238, -5.542, 5.5], [-6.524, -5.542, 5.5], [-9.875, -3.641, 5.827], [-8.296, 0.801, 5.827], [-5.16, -3.641, 5.827], [-3.581, 0.801, 5.827], [-14.59, -3.641, 5.827], [-8.655, -1.686, 6.68], [-7.076, 2.756, 6.68], [-3.94, -1.686, 6.68], [-10.234, -6.129, 6.68], [-5.52, -6.129, 6.68], [-7.624, -3.146, 6.68], [-6.045, 1.297, 6.68], [-2.909, -3.146, 6.68], [-9.204, -7.588, 6.68], [-12.339, -3.146, 6.68], [-6.332, -1.14, 7.423], [-12.626, -5.583, 7.423], [-1.617, -1.14, 7.423], [-7.911, -5.583, 7.423], [-11.047, -1.14, 7.423], [-6.547, -3.525, 8.109], [-4.968, 0.918, 8.109], [-9.683, 0.918, 8.109], [-8.127, -7.968, 8.109], [-11.262, -3.525, 8.109], [-8.65, -0.544, 8.108], [-7.071, 3.898, 8.108], [-3.935, -0.544, 8.108], [-10.23, -4.987, 8.108], [-5.515, -4.987, 8.108], [-8.919, -2.967, 8.812], [-7.34, 1.475, 8.812], [-4.204, -2.967, 8.812], [-2.625, 1.475, 8.812], [-13.634, -2.967, 8.812], [-7.625, -0.938, 9.536], [-13.919, -5.39, 9.545], [-2.906, -0.948, 9.548], [-9.195, -5.391, 9.526], [-12.335, -0.936, 9.521], [-6.574, -2.415, 9.537], [-4.997, 2.02, 9.538], [-9.707, 2.031, 9.554], [-8.157, -6.866, 9.533], [-11.289, -2.421, 9.518], [-5.24, -0.374, 10.253], [-11.534, -4.821, 10.237], [-0.524, -0.372, 10.254], [-6.823, -4.81, 10.238], [-9.956, -0.363, 10.243], [-10.235, -2.815, 10.941], [-8.658, 1.651, 11.02], [-5.523, -2.798, 10.983], [-3.941, 1.626, 10.976], [-7.099, -7.242, 10.97], [-9.204, -4.262, 10.948], [-7.636, 0.192, 10.994], [-4.503, -4.251, 10.974], [-2.906, 0.176, 11.008], [-13.933, -4.256, 10.983], [-7.876, -2.22, 11.69], [-6.297, 2.22, 11.741], [-3.171, -2.244, 11.779], [-9.441, -6.676, 11.731], [-12.59, -2.231, 11.642], [-6.515, -0.166, 12.255], [-12.793, -4.627, 12.238], [-1.796, -0.227, 12.28], [-8.091, -4.645, 12.24], [-11.266, -0.265, 12.226], [-5.53, -1.614, 12.293], [-11.799, -6.07, 12.237], [-8.704, 2.812, 12.343], [-7.092, -6.051, 12.241], [-10.259, -1.664, 12.247], [-10.382, -4.046, 13.112], [-9.003, 0.246, 13.245], [-5.775, -4.05, 13.185], [-4.212, 0.395, 13.189], [-15.081, -3.924, 13.24], [-15.785, -6.348, 14.581], [-19.005, -7.077, 14.931], [-23.849, -10.163, 14.343], [-20.563, -1.193, 14.333], [-22.482, -5.771, 14.356], [-19.531, -10.54, 14.271], [-18.131, -4.414, 15.568], [-21.505, -7.965, 16.152], [-26.413, -8.698, 16.093], [-21.051, -3.658, 16.119], [-17.683, -9.446, 16.133], [-21.457, -12.231, 16.375], [-12.553, -5.532, 18.338], [-16.486, -7.753, 18.338], [-20.419, -9.975, 18.338], [-16.479, -3.311, 18.338], [-20.412, -5.532, 18.338], [-24.345, -7.753, 18.338], [-15.173, -5.532, 19.848], [-19.106, -7.753, 19.848], [-23.039, -9.975, 19.848], [-19.098, -3.311, 19.848], [-23.031, -5.532, 19.848], [-19.114, -12.196, 19.848], [-17.792, -5.532, 22.119], [-21.725, -7.753, 22.119], [-25.658, -9.974, 22.119], [-21.717, -3.311, 22.119], [-17.8, -9.974, 22.119], [-21.733, -12.196, 22.119], [-12.553, -5.532, 23.629], [-16.486, -7.753, 23.629], [-20.419, -9.975, 23.629], [-16.479, -3.311, 23.629], [-20.412, -5.532, 23.629], [-24.345, -7.753, 23.629]]}, "work_of_adhesion_is_capped": "The calculated work to part is larger than the metal's own work of cohesion, so the work of adhesion is the latter. The work to part is the interface's, and a margin of under about 0.1 J/m² doesn't settle which would break first.", "notes_on_the_results": {"warnings": ["The first layer's atoms have moved sideways against one another by 1.2 Å in rms, so that layer has turned or rearranged under the rest of the film, and the results are for that structure. In PET-MAD this placing takes 1.28 J/m² to part, against a median of 1.27 for all 16.", "To fit the cell, the film's area is enlarged by over 5%. The metal's surface energy is that strained film's. The comparison with measurements used unstrained ones, so it doesn't test this one.", "The work to part, the contact angle and any cap on the work of adhesion are the strained film's too. A thick film or a drop would shed the strain, and its values would need a less strained cell."]}, "run_times": ["search of a film's placings with PET-MAD (126 atoms): 171 s on 16 vCPUs (AMD EPYC).", "r²SCAN+rVV10 relaxation of a slab, 6 runs (36 to 126 atoms): 30 to 1,560 s each on 16 vCPUs (AMD EPYC, Intel Xeon).", "r²SCAN+rVV10 relaxation of a metal's crystal and slab, 4 runs (2 to 8 atoms): 15 to 101 s each on 16 vCPUs (AMD EPYC, Intel Xeon)."]}